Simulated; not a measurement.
{"film": "CoSi2", "face": "CoSi₂(110)", "precursor": "Co(iPr-dad)2", "co_reactants": ["SiH4", "H2"], "abbreviations": {"iPr-dad": "1,4-diisopropyl-1,4-diazabutadiene, C8H16N2"}, "about": "A calculated cycle of thermal atomic layer deposition (ALD), in growth on one face of the film itself, so it says nothing of nucleation on another material. Its values are calculated, and use a measurement only where they say so. The precursor and the process may never have been tried, and volatility wasn't calculated. * marks an adsorbed species, (g) a gas and (s) a solid. Formulas show which atoms are joined, and no multiple bonds.", "caveat": "In rev-vdW-DF2's tests of this slab with Cl, CO and an adatom, a finer k-mesh than the energies' moved an energy of adsorption by up to 0.03 eV (1.8%), a wider cell (where the site was the same) by 0.02 eV (1.3%), and more held layers by 0.03 eV (1.8%), where the percentages are of those energies' mean size.", "series": ["Thermal ALD on CoSi₂(110) with SiH4 and then H2, in which the metal's precursor changes", "Thermal ALD on CoSi₂(110) from Co(iPr-dad)2, in which the co-reactant changes", "Thermal ALD from Co(iPr-dad)2 and SiH4 and then H2, in which the film or its face changes"], "conditions": "Co(iPr-dad)2 at 10 Pa for 2 s, then SiH4 at 100 Pa for 10 s, then H2 at 100 Pa for 10 s, each followed by 5 s in vacuum.", "method": {"slab": "The slab was cut from the crystal at rev-vdW-DF2's lattice (a = 5.349 Å), and is 7.6 Å thick, with its lowest 60% of atoms held and Co and Si outermost. In rev-vdW-DF2 its surface energy is 16% above that of the lowest face that was tried, (111), at chemical potentials midway between those of the film's equilibria with its two neighbouring solids.", "dft": "Plane-wave PAW DFT in our DFT code. Each adsorbed fragment and each step was calculated alone on a slab about 11 to 14 Å wide. Learned potentials proposed poses and paths, and rev-vdW-DF2 gave the structures and the adsorbates' harmonic vibrations. r²SCAN+rVV10, optB88-vdW and RPBE are single points on those. optB88-vdW is close kin to rev-vdW-DF2, so their agreement shows little. RPBE has no dispersion, and can leave a molecule unbound on those structures, which acts as a false barrier to its landing, so its kinetics means little for bulky precursors.", "network": "The steps were listed by rule: the loss of each ligand, the scissions of small fragments, chosen transfers of H and of ligands, and the ways to volatile products. A step outside that list may be faster. A metal complex or silane that any of our cycles doses is taken only in the pose in which it lands, even where a step makes it on the face. Some have a form that is lower by 0.2 to about 2 eV, so such a step can be far too slow. A larger ligand breaks down only by the one or two routes that a rough search with the learned potential PET-MAD found easiest, and takes H in one order. That choice matters: for one Ru precursor, adding other cycles' carbon fragments cut the growth 7 to 600 times, and the precursor's own deposition thousands of times.", "rates": "Harmonic transition-state theory, on the adsorbates' own modes less a saddle's lowest, with those under 50 cm⁻¹ raised to that, and ideal gases with their full entropy. There's no tunnelling, and equivalent paths count once. Diffusion and a molecule's landing in its adsorbed state are assumed to have no barrier. An atom joins or leaves a solid, with no barrier, as a bare adatom. On a flat face a lone one usually lies well above the solid, so the last ligand may leave more easily at a real step or island. A metal atom can also do so with one of the face's O, as at a kink, and in a further run with one halogen. Either can give etching, which may or may not be real. Where DFT's layers of a compound film's own elements, or of Al or Zn, gather into islands, atoms also pass straight between those and the solids, which can speed etching as well as growth, though a step's values are a lone adatom's. Other atoms first have to leave theirs.", "simulation": "Our own mean-field rate equations, with 15 sites a nm² and nothing fitted to measurements, ran from the clean face for up to 100 cycles. Residues can go on building up for thousands, so even a growth that isn't marked as still changing may later fall, or stop. By-products never return, one with a metal, Si or B but no C or H leaves no faster than its vapour pressure in that functional allows (where it isn't also a reactant, and the calculated solids and 100 Pa of O2 can make it up; RPBE's is often many powers of ten above the others', and can give false etching), and the face keeps its structure. In a cycle, residues stay on top and block the face, and a solid that their chemical potentials favour is only noted. The precursor was also run by itself, on the steps that all its cycles on this face share, and once more with its metal's carbides, nitrides, oxides and phosphides free to grow and one atomic layer of the film within reach. Any carbon of its own can also become graphite, with no barrier, in a third such run, and in no other. In those three its own O, and its N except on a nitride, are crowded as its other fragments are. No other solid has a surface of its own, so the model can miss the growth of an oxide that ends a real window. The cycles ended sooner only where they repeated exactly, or were very slow to integrate. Any others are marked as still changing if their deposit varied by over 5% plus 0.005 atoms a nm² in the last 30, unless they swing. A swing's mean can depend on the time steps. The metal and each calculated compound of the film's two elements can grow, with no barrier to nucleation or to mixing, though a bare metal atom reaches a compound only through its pure solid, and one atomic layer of the earlier film can react in each cycle, or in the whole of a reactant's run by itself. Many windows rest on that depth. Si or B that nothing takes up stays adsorbed, so its dose limits itself by assumption. Bare foreign adatoms that are under 1e-20 a site name no solid, unless the face also holds islands of them, or bare carbon chains.", "crowding": "A fragment's binding weakens as in DFT's layers of it, or of one with the same two or more atoms other than H, and steeply beyond the densest, which a small cell can make too sharp for a large ligand. Any other, and NH3, is raised by the layer's spreading pressure times its van der Waals footprint, and if it's volatile by at most its binding. Any attraction in DFT's layers is left out, unless single atoms gather into islands. A gas with a calculated vapour pressure counts as volatile above 1e-4 Pa, a sharp switch that can itself start or stop the growth. Only this cycle's own layers lend their curves, so another cycle on this face may crowd the same fragment differently. A molecule that may lie on top of the layer takes almost no room, so one that evaporates slowly can pile up past a layer. A metal complex's saddle is raised as its reactants are, and any other by the mean of its two sides. There are no hydrogen bonds between unlike species, so NH3 and H2O are hindered too much. In 5678 of our rev-vdW-DF2 calculations of a fragment or a saddle in a layer of another, made after this rule was chosen, the mean rise was 0.52 eV, and 0.80 eV by this rule, whose mean error was 0.50 eV (77% of the rises' mean size). 40% of those layers were of O, CO, Cl or F, and 75% on pure metals. A full layer can jam, since a step's products need their whole size in it, which can give a false lack of growth. Growth can be very sensitive to those sizes: making one residue 7% smaller cut one cycle's a hundredfold, and giving fragments that differ only in H their own sizes, in place of one, moved some onsets by over 200 K, in several functionals alike. The model also assumes that H crowds only H, that bare metal atoms crowd only each other, that a co-reactant's own O, N, halogen, Si, B, Al or Zn species crowd only each other (but for O beside a halide or oxide precursor), and that all the rest crowd each other. In DFT's layers those groups do crowd each other. The assumption stands in for a real layer's defects and for reactions on top of it, so the groups' amounts can add up to more than a real face holds. One further run has a single group. Where a layer was calculated in two cells, and its lone fragment binds more strongly in the wider one than in the narrower, that gain is left out, as is any smaller repulsion."}, "checks_against_measurements": ["This model missed our pass mark against published processes (70% of each outcome right, and temperatures within 50 K, better than guessing their median and 75% in order). So did an earlier version, whose cases guided its changes. It ran at its own doses, on flat faces, and is fitted to no case, but wasn't built blind to any. Growth counted, self-limited or not, at any temperature that the paper tried, unless one foreign solid stayed favoured. The figures are rev-vdW-DF2's. Its new cases are too few for a pass. Of 6 processes that grew the metal, it grew it in 3, but all of those are just old cases with one more dose. In 6 that grew an oxide or a nitride, it grew no metal, but nothing else either. For 7 precursors, its temperatures of decomposition were a mean 219 K from the published ones (42% of the absolute temperature; +162 K with its sign), or 120 K (23%; +40 K) if their carbon can become graphite, against 85 K for guessing their median. Many of the published ones are only upper bounds, and one is disputed. On the old cases, which are no test of the changes, it grew the metal in 19 of the 24 that did (RPBE in 4, and rev-vdW-DF2 in 2 if every adsorbate crowds every other), and wrongly in 3 of the 11 that didn't. It was off by 78 K (16%; +58 K) in 18 lowest reported temperatures of growth, against 47 K for guessing, and by 267 K (50%; +255 K) in 8 of decomposition, or 126 K (24%; +37 K) with graphite, against 86 K. Temperatures outside 50 to 650 °C count as those ends, and without graphite 9 of the 15 precursors didn't decompose below 650 °C. Most of the processes that grew the metal burn the ligands of Ru, Rh or Ir, and none confirms the model's growth from a chloride, or of a silicide or an aluminide.", "The model also missed our pass mark on published processes for Co, Cu, Ni, Pt, W and four nitrides, with no silicide or aluminide among them. They were listed beforehand, but the model was then changed after runs on closely related cycles, and a few weren't calculated. In rev-vdW-DF2 it grew the metal in 13 of 15 that did (7 if every adsorbate crowds every other, and 4 in RPBE), though two of those were only a Cu precursor's own decomposition. The count stayed at 13 until more of nitrogen's steps were added, which made it 14, but that came after these results had been seen, so the gain is no test. It grew the metal in just 2 of 12 more that had been set aside as poorer tests. It grew a conducting nitride in 2 of 10 that did, and only from 450 °C. Of 28 that gave an oxide, another nitride or nothing, it wrongly grew the conductor in 11 (4 with that crowding), and nothing in 14. With O₂ or O₃ as the only co-reactant, all 12 processes of Co, Cu, Ni and W really gave oxides, but it gave the metal in 7. It was off by a mean 122 K (23% of the absolute temperature; +89 K with its sign) in 11 lowest reported temperatures of growth, most of all on the nitrides, against 79 K for guessing their median. In 11 temperatures of decomposition, many only bounds and none on Cu or Ni, it was off by 264 K (51%; +264 K), or 135 K (26%; +84 K) with graphite, against 66 K. Those figures count as 650 °C the 2 that didn't grow below that, and the 7 that didn't decompose (1 with graphite).", "Against the tabulated enthalpies of 26 whole reactions of 12 precursors (halides, carbonyls and RuO₄), for each molecule of precursor, the mean absolute error was 1.57 eV (47% of the mean size) in rev-vdW-DF2, 1.59 (47%) in r²SCAN+rVV10, 1.94 (57%) in optB88-vdW and 1.76 (52%) in RPBE. Every one was too far uphill in every method, so the methods' spread doesn't show this error. VASP repeated three of them in all but RPBE, and was a further 0.05 to 0.36 eV uphill (2% to 13% of the error). In rev-vdW-DF2, 93 differences between them of over 0.3 eV (5.1 on average) were 15% off, and 95% had the right sign. So rev-vdW-DF2 missed our pass mark (0.5 eV and 15%). For 3 that burn two precursors' ligands, the mean absolute error was 5.53 eV (8.9% of the mean size) in rev-vdW-DF2, 4.46 (7.1%) in r²SCAN+rVV10, 5.67 (9.1%) in optB88-vdW and 4.88 (7.8%) in RPBE. So rev-vdW-DF2 missed our pass mark (the same).", "Against 15 barriers of small molecules on Ru, Rh, Ir and NiAl, derived from measurements (three are those of functionals that match molecular beams, one of them RPBE), the mean absolute error was 0.41 eV (46% of the mean size) in rev-vdW-DF2, 0.50 (55%) in r²SCAN+rVV10, 0.35 (39%) in optB88-vdW and 0.16 (18%) in RPBE. On average rev-vdW-DF2 put the 7 from the gas 0.56 eV (77%) too low, the 5 splittings on the surface 0.29 eV (31%) too low and the 3 recombinations 0.28 eV (22%) too high. In rev-vdW-DF2, 29 differences between them of over 0.2 eV (0.87 on average) were 58% off, and 86% had the right sign. So rev-vdW-DF2 missed our pass mark (0.2 eV and 25%, with differences under 50% off and 85% right in sign). RPBE met it. Trends between faces are barely tested. No measured case had a halogen, a precursor or a large ligand, or was on Mo or a silicide.", "Against 9 binding energies of H, O and small molecules on Ru, Rh and Ir, derived from measurements, the mean absolute error was 0.33 eV (29% of the mean size) in rev-vdW-DF2, 0.49 (43%) in r²SCAN+rVV10, 0.33 (29%) in optB88-vdW and 0.29 (25%) in RPBE. In rev-vdW-DF2, all of them were too strong. RPBE's error is mostly that of NH₃ and two alkanes, which it binds too weakly or not at all. In rev-vdW-DF2, 7 differences between them of over 0.2 eV (0.61 on average) were 25% off, and 100% had the right sign. So rev-vdW-DF2 missed our pass mark (0.2 eV and 25%, with differences under 50% off and 85% right in sign). Trends between faces are barely tested. No measured case had a halogen, a precursor or a large ligand, or was on Mo or a compound."], "this_network": {"fragments": 79, "steps": {"with a saddle": 105, "with no saddle on their lowest proposed path": 1, "dropped, since a fragment of theirs falls apart by itself": 1}, "layers": 16}, "how_steps_are_given": "Each functional's list is the reaction energy and the barrier (electronic, in eV), and log10 of the rate constant per second at 200, 300 and 400 °C. All are for the bare face, and count from reactants that lie apart, so crowding changes them. A rate is the constant times each reactant's coverage, and a landing's is for one site at its dose's pressure. The bonds and the prefactor are rev-vdW-DF2's, and the prefactor goes with the electronic barrier at 300 °C. The lists of fastest steps rank only scissions, chosen transfers and desorption, and not additions or most other reverse steps, which may be faster.", "cycle": {"simulation": "rev-vdW-DF2's at 425 °C", "outcome": "self-limited growth, with solid SiC favoured", "its last cycle's balance for each Co atom, to two figures, without traces but with side reactions, which an endless supply of gas can make huge": "Co(iPr-dad)2(g) + 2 SiH4(g) → CoSi2(s) + 0.13 CH3CCH(g) + 4.8 C2H4(g) + 0.1 C2H2(g) + 3.9 HCN(g) + 4.1 H2(g) + 1.9 CH4(g) + 0.12 NH3(g)", "route": "One closed route along that cycle's net flows, for one unit of CoSi2. Others run beside it, so its net reaction needn't be the balance. On balance this route takes up no H2.", "net": {"reaction": "Co(iPr-dad)2(g) + 2 SiH4(g) → CoSi2(s) + 6 C2H4(g) + 4 HCN(g) + 6 H2(g)", "electronic energy, and free energy at 200, 300 and 400 °C with each gas at 1 bar, in eV": {"rev-vdW-DF2": [9.15, -1.47, -3.39, -5.32], "r²SCAN+rVV10": [10.56, -0.06, -1.98, -3.91], "optB88-vdW": [9.18, -1.44, -3.36, -5.29], "RPBE": [6.48, -4.14, -6.06, -7.99]}, "agreement": "The functionals agree on the sign at 300 °C, where they differ by up to 4.08 eV, or 110% of its mean size.", "by_other_methods": {"about": "Enthalpy at 298 K, partly from measurement. The gases and the solid's free atoms are in each method, in Gaussians, with rev-vdW-DF2's vibrations. The atoms condense by their elements' measured enthalpies of sublimation (CRC Handbook, 2000), and a compound forms from its elements in rev-vdW-DF2. It has no spin–orbit coupling, whose lowering of a heavy atom would put deposition further downhill. No rate or simulation uses it. Against the tabulated enthalpies of 12 reductions of gaseous halides and oxides by H₂, the mean absolute error was 0.46 eV (20% of the mean size) in ωB97M-V, 0.55 (23%) in ωB97M(2) and 0.35 (15%) in CCSD(T). So ωB97M-V missed our pass mark (0.5 eV and 15%). On the 26 reactions by which the slabs' methods were checked, the mean absolute error was 0.72 eV (21% of the mean size) in ωB97M-V, 0.85 (25%) in ωB97M(2) and 0.32 (9.4%) in CCSD(T). On the 3 that burn ligands, the mean absolute error was 1.68 eV (2.7% of the mean size) in ωB97M-V, 1.68 (2.7%) in ωB97M(2) and 0.32 (2.1%) in CCSD(T) (on the 1 that gave a value). No scored case had Rh or Ir. The double hybrid ωB97M(2) can break down on Ni and Co complexes: it gives 4.0 eV for Ni(CO)4 → Ni + 4 CO, over twice CCSD(T)'s 1.9. No scored case had Co.", "enthalpy_at_25_°C_eV": {"ωB97M-V": 7.38, "ωB97M(2)": 7.43}}}, "doses": [{"dose": "Co(iPr-dad)2", "sum": "Co(iPr-dad)2(g) → Co* + 4 CHC(C)N* + 14 H2(g) + 2 C2*", "steps": [{"step": "Co(iPr-dad)2(g) → Co(iPr-dad)2*", "rev-vdW-DF2": [-1.9, 0.0, 3.6, 3.6, 3.6], "r²SCAN+rVV10": [-2.29, 0.0, 3.6, 3.6, 3.6], "optB88-vdW": [-2.06, 0.0, 3.6, 3.6, 3.6], "RPBE": [1.47, 1.47, -23.5, -20.6, -18.5]}, {"step": "Co(iPr-dad)2* → Co(CH3CH(CH3)NCHCNCH(CH3)CH3)(iPr-dad)* + H*", "rev-vdW-DF2": [-1.77, 0.91, 7.1, 8.5, 9.5], "r²SCAN+rVV10": [-1.58, 1.43, 1.6, 4.0, 5.6], "optB88-vdW": [-1.58, 0.98, 6.4, 7.9, 9.0], "RPBE": [-1.65, 0.14, 13.0, 13.1, 13.1], "bonds_at_the_saddle": "C–H 1.54 Å", "log10_prefactor": 16.6}, {"step": "Co(CH3CH(CH3)NCHCNCH(CH3)CH3)(iPr-dad)* → Co(iPr-dad)* + CH3CH(CH3)NCHCNCH(CH3)CH3*", "rev-vdW-DF2": [-2.17, 0.87, 4.5, 5.9, 6.9], "r²SCAN+rVV10": [-2.4, 0.62, 7.2, 8.1, 8.8], "optB88-vdW": [-2.01, 1.01, 3.0, 4.7, 5.9], "RPBE": [-2.37, 1.21, 0.9, 2.9, 4.3], "bonds_at_the_saddle": "Co–N 2.30 Å", "log10_prefactor": 13.6}, {"step": "Co(iPr-dad)* → Co* + iPr-dad*", "note": "Its lowest proposed path had no saddle. Any further barrier is the height of a pose on that path over the lowest one.", "rev-vdW-DF2": [-0.3, 0.5, 8.2, 9.2, 9.9], "r²SCAN+rVV10": [-0.36, 0.62, 6.9, 8.2, 9.0], "optB88-vdW": [-0.29, 0.47, 8.5, 9.4, 10.1], "RPBE": [-0.17, 0.26, 10.8, 11.3, 11.7], "log10_prefactor": 13.6}, {"step": "iPr-dad* → CH3CH(CH3)NCHCNCH(CH3)CH3* + H*", "rev-vdW-DF2": [-0.14, 0.48, 10.1, 10.8, 11.2], "r²SCAN+rVV10": [-0.25, 0.6, 8.9, 9.7, 10.3], "optB88-vdW": [-0.13, 0.55, 9.4, 10.1, 10.7], "RPBE": [-0.34, 0.58, 9.1, 9.9, 10.5], "bonds_at_the_saddle": "C–H 1.71 Å", "log10_prefactor": 15.0}, {"step": "CH3CH(CH3)NCHCNCH(CH3)CH3* → CH3CH(CH3)NCHCNC(CH3)CH3* + H*", "times": "2", "rev-vdW-DF2": [0.36, 1.05, 3.2, 4.8, 6.0], "r²SCAN+rVV10": [0.28, 1.07, 2.9, 4.6, 5.8], "optB88-vdW": [0.42, 1.14, 2.2, 4.0, 5.3], "RPBE": [0.67, 1.29, 0.6, 2.7, 4.2], "bonds_at_the_saddle": "C–H 1.75 Å", "log10_prefactor": 14.0}, {"step": "CH3CH(CH3)NCHCNC(CH3)CH3* → CH3CH(CH2)NCHCNC(CH3)CH3* + H*", "times": "2", "rev-vdW-DF2": [0.2, 0.9, 3.9, 5.3, 6.4], "r²SCAN+rVV10": [0.03, 0.83, 4.6, 6.0, 6.9], "optB88-vdW": [0.23, 1.02, 2.6, 4.3, 5.4], "RPBE": [0.1, 1.06, 2.1, 3.9, 5.1], "bonds_at_the_saddle": "C–H 1.53 Å", "log10_prefactor": 13.3}, {"step": "CH3CH(CH2)NCHCNC(CH3)CH3* → CH3CH(CH)NCHCNC(CH3)CH3* + H*", "times": "2", "rev-vdW-DF2": [0.11, 0.52, 9.0, 9.7, 10.3], "r²SCAN+rVV10": [-0.01, 0.49, 9.4, 10.1, 10.6], "optB88-vdW": [0.17, 0.59, 8.3, 9.1, 9.8], "RPBE": [0.17, 0.52, 9.0, 9.7, 10.3], "bonds_at_the_saddle": "C–H 1.65 Å", "log10_prefactor": 14.3}, {"step": "CH3CH(CH)NCHCNC(CH3)CH3* → CH3C(CH3)NCCHN* + CH3CHCH*", "times": "2", "rev-vdW-DF2": [-0.4, 0.73, 6.2, 7.5, 8.4], "r²SCAN+rVV10": [-0.42, 0.75, 6.0, 7.3, 8.3], "optB88-vdW": [-0.39, 0.73, 6.2, 7.5, 8.4], "RPBE": [-0.58, 0.71, 6.5, 7.7, 8.6], "bonds_at_the_saddle": "C–N 2.01 Å", "log10_prefactor": 13.9}, {"step": "CH3C(CH3)NCCHN* → CH3C(CH2)NCCHN* + H*", "times": "2", "rev-vdW-DF2": [0.33, 1.02, 2.3, 4.0, 5.2], "r²SCAN+rVV10": [0.14, 1.03, 2.3, 3.9, 5.1], "optB88-vdW": [0.42, 1.04, 2.2, 3.9, 5.1], "RPBE": [0.58, 1.33, -0.9, 1.3, 2.9], "bonds_at_the_saddle": "C–H 1.63 Å", "log10_prefactor": 13.0}, {"step": "CH3C(CH2)NCCHN* → CH3C(CH)NCCHN* + H*", "times": "2", "rev-vdW-DF2": [-0.07, 0.33, 10.7, 11.2, 11.5], "r²SCAN+rVV10": [-0.11, 0.33, 10.7, 11.2, 11.5], "optB88-vdW": [-0.07, 0.36, 10.4, 10.9, 11.3], "RPBE": [-0.04, 0.36, 10.4, 10.9, 11.3], "bonds_at_the_saddle": "C–H 1.70 Å", "log10_prefactor": 14.1}, {"step": "CH3C(CH)NCCHN* → CH2C(CH)NCCHN* + H*", "times": "2", "rev-vdW-DF2": [0.41, 0.89, 3.9, 5.3, 6.3], "r²SCAN+rVV10": [0.19, 0.8, 4.9, 6.1, 7.0], "optB88-vdW": [0.47, 1.01, 2.7, 4.3, 5.4], "RPBE": [0.87, 1.25, 0.1, 2.2, 3.6], "bonds_at_the_saddle": "C–H 1.55 Å", "log10_prefactor": 13.2}, {"step": "CH2C(CH)NCCHN* → CH2C(C)NCCHN* + H*", "times": "2", "rev-vdW-DF2": [0.96, 1.51, -0.7, 1.9, 3.7], "r²SCAN+rVV10": [0.94, 1.58, -1.5, 1.2, 3.1], "optB88-vdW": [1.01, 1.55, -1.2, 1.5, 3.3], "RPBE": [1.13, 1.72, -2.9, 0.0, 2.1], "bonds_at_the_saddle": "C–H 1.76 Å", "log10_prefactor": 15.1}, {"step": "CH2C(C)NCCHN* → CHC(C)NCCHN* + H*", "times": "2", "rev-vdW-DF2": [0.22, 0.56, 8.1, 9.0, 9.6], "r²SCAN+rVV10": [0.18, 0.62, 7.5, 8.5, 9.2], "optB88-vdW": [0.23, 0.6, 7.7, 8.6, 9.3], "RPBE": [0.25, 0.61, 7.6, 8.6, 9.3], "bonds_at_the_saddle": "C–H 1.79 Å", "log10_prefactor": 13.9}, {"step": "CHC(C)NCCHN* → CHC(C)N* + CCHN*", "times": "2", "rev-vdW-DF2": [-1.05, 0.82, 5.1, 6.5, 7.5], "r²SCAN+rVV10": [-1.14, 0.89, 4.3, 5.8, 6.9], "optB88-vdW": [-1.17, 0.82, 5.0, 6.5, 7.5], "RPBE": [-1.08, 0.79, 5.4, 6.8, 7.8], "bonds_at_the_saddle": "N–C 1.81 Å", "log10_prefactor": 13.7}, {"step": "CH3CHCH* → CH3CCH* + H*", "times": "2", "rev-vdW-DF2": [0.15, 0.77, 5.6, 6.8, 7.7], "r²SCAN+rVV10": [-0.06, 0.69, 6.5, 7.5, 8.3], "optB88-vdW": [0.21, 0.85, 4.8, 6.1, 7.1], "RPBE": [0.28, 0.86, 4.7, 6.0, 7.0], "bonds_at_the_saddle": "C–H 1.42 Å", "log10_prefactor": 13.6}, {"step": "CH3CCH* → CH3CC* + H*", "times": "2", "rev-vdW-DF2": [0.93, 1.73, -3.1, -0.2, 1.9], "r²SCAN+rVV10": [0.89, 1.82, -4.1, -1.0, 1.2], "optB88-vdW": [0.94, 1.83, -4.2, -1.1, 1.1], "RPBE": [0.95, 1.79, -3.7, -0.7, 1.5], "bonds_at_the_saddle": "C–H 1.59 Å", "log10_prefactor": 15.1}, {"step": "CH3CC* → CH2CC* + H*", "times": "2", "rev-vdW-DF2": [0.35, 1.19, 1.0, 3.0, 4.4], "r²SCAN+rVV10": [0.24, 1.26, 0.3, 2.4, 3.9], "optB88-vdW": [0.32, 1.32, -0.4, 1.8, 3.3], "RPBE": [0.42, 1.41, -1.3, 1.1, 2.7], "bonds_at_the_saddle": "C–H 1.70 Å", "log10_prefactor": 13.4}, {"step": "CH2CC* → CHCC* + H*", "times": "2", "rev-vdW-DF2": [0.01, 0.68, 7.3, 8.4, 9.1], "r²SCAN+rVV10": [-0.14, 0.66, 7.5, 8.5, 9.2], "optB88-vdW": [0.11, 0.8, 6.1, 7.3, 8.2], "RPBE": [0.23, 0.86, 5.4, 6.8, 7.7], "bonds_at_the_saddle": "C–H 1.61 Å", "log10_prefactor": 14.4}, {"step": "CCHN* → CHC* + N*", "times": "2", "rev-vdW-DF2": [0.66, 1.08, 2.2, 4.1, 5.5], "r²SCAN+rVV10": [0.46, 0.95, 3.6, 5.3, 6.5], "optB88-vdW": [0.61, 1.05, 2.4, 4.3, 5.7], "RPBE": [0.68, 1.17, 1.2, 3.3, 4.8], "bonds_at_the_saddle": "C–N 2.14 Å", "log10_prefactor": 13.6}, {"step": "CHCC* + N* → CHC(C)N*", "times": "2", "rev-vdW-DF2": [-0.85, 0.5, 7.3, 8.2, 8.9], "r²SCAN+rVV10": [-0.73, 0.63, 5.9, 7.0, 7.8], "optB88-vdW": [-0.8, 0.48, 7.5, 8.3, 9.0], "RPBE": [-0.81, 0.54, 6.8, 7.8, 8.5], "bonds_at_the_saddle": "C–N 2.15 Å", "log10_prefactor": 12.6}, {"step": "CHC* → C2* + H*", "times": "2", "rev-vdW-DF2": [0.43, 1.29, 0.8, 3.1, 4.6], "r²SCAN+rVV10": [0.31, 1.4, -0.4, 2.0, 3.7], "optB88-vdW": [0.41, 1.31, 0.6, 2.9, 4.5], "RPBE": [0.49, 1.3, 0.7, 2.9, 4.5], "bonds_at_the_saddle": "C–H 1.61 Å", "log10_prefactor": 14.4}, {"step": "2 H* → H2*", "times": "14", "rev-vdW-DF2": [0.13, 0.34, 10.7, 11.4, 11.8], "r²SCAN+rVV10": [0.29, 0.49, 9.2, 10.1, 10.7], "optB88-vdW": [0.09, 0.34, 10.7, 11.4, 11.8], "RPBE": [0.07, 0.31, 11.1, 11.7, 12.1], "bonds_at_the_saddle": "H–H 1.38 Å", "log10_prefactor": 14.4}, {"step": "H2* → H2(g)", "times": "14", "rev-vdW-DF2": [0.39, 0.39, 11.3, 11.8, 12.2], "r²SCAN+rVV10": [0.52, 0.52, 9.9, 10.7, 11.2], "optB88-vdW": [0.36, 0.36, 11.6, 12.1, 12.4], "RPBE": [0.22, 0.22, 13.0, 13.1, 13.1], "log10_prefactor": 15.3}]}, {"dose": "SiH4", "sum": "Co* + 2 SiH4(g) → CoSi2(s) + 4 H2(g)", "steps": [{"step": "SiH4(g) → SiH3* + H*", "times": "2", "note": "No minimum was found for SiH4*, whose pieces stand for it.", "rev-vdW-DF2": [-1.28, 0.0, 5.2, 5.1, 5.1], "r²SCAN+rVV10": [-1.64, 0.0, 5.2, 5.1, 5.1], "optB88-vdW": [-1.17, 0.0, 5.2, 5.1, 5.1], "RPBE": [-0.72, 0.0, 5.2, 5.1, 5.1]}, {"step": "SiH3* → SiH2* + H*", "times": "2", "rev-vdW-DF2": [0.03, 0.17, 11.9, 12.2, 12.4], "r²SCAN+rVV10": [-0.13, 0.16, 12.1, 12.3, 12.5], "optB88-vdW": [0.15, 0.2, 11.6, 11.9, 12.2], "RPBE": [0.06, 0.19, 11.7, 12.0, 12.3], "bonds_at_the_saddle": "Si–H 2.33 Å", "log10_prefactor": 13.7}, {"step": "SiH2* → SiH* + H*", "times": "2", "rev-vdW-DF2": [-0.36, 0.02, 12.9, 12.9, 12.9], "r²SCAN+rVV10": [-0.53, 0.0, 13.0, 13.1, 13.1], "optB88-vdW": [-0.28, 0.09, 12.2, 12.3, 12.4], "RPBE": [-0.4, 0.0, 13.0, 13.1, 13.1], "bonds_at_the_saddle": "Si–H 2.02 Å", "log10_prefactor": 13.1}, {"step": "SiH* → Si* + H*", "times": "2", "rev-vdW-DF2": [0.36, 0.63, 7.0, 8.1, 8.9], "r²SCAN+rVV10": [0.41, 0.77, 5.5, 6.9, 7.9], "optB88-vdW": [0.27, 0.56, 7.8, 8.8, 9.5], "RPBE": [0.41, 0.68, 6.4, 7.7, 8.5], "bonds_at_the_saddle": "Si–H 2.20 Å", "log10_prefactor": 13.7}, {"step": "2 H* → H2*", "times": "4", "values": "as above"}, {"step": "H2* → H2(g)", "times": "4", "values": "as above"}, {"step": "Co* → Co(s)", "reaction_energy_eV": {"rev-vdW-DF2": 1.18, "r²SCAN+rVV10": 1.08, "optB88-vdW": 1.07, "RPBE": 1.26}}, {"step": "1/2 Co(s) + Si* → 1/2 CoSi2(s)", "times": "2", "reaction_energy_eV": {"rev-vdW-DF2": -0.68, "r²SCAN+rVV10": -0.55, "optB88-vdW": -0.61, "RPBE": -0.56}}]}, {"dose": "H2", "sum": "4 CHC(C)N* + 12 H2(g) + 2 C2* → 6 C2H4(g) + 4 HCN(g)", "steps": [{"step": "CHC(C)N* → CHCC* + N*", "times": "4", "rev-vdW-DF2": [0.85, 1.34, -0.4, 2.1, 3.8], "r²SCAN+rVV10": [0.73, 1.36, -0.6, 1.9, 3.7], "optB88-vdW": [0.8, 1.29, 0.2, 2.6, 4.2], "RPBE": [0.81, 1.36, -0.5, 2.0, 3.7], "bonds_at_the_saddle": "C–N 2.15 Å", "log10_prefactor": 13.9}, {"step": "CHCC* → C2* + CH*", "times": "4", "rev-vdW-DF2": [0.5, 1.64, -4.0, -1.0, 1.1], "r²SCAN+rVV10": [0.31, 1.75, -5.1, -2.0, 0.3], "optB88-vdW": [0.46, 1.6, -3.5, -0.6, 1.4], "RPBE": [0.43, 1.61, -3.6, -0.7, 1.3], "bonds_at_the_saddle": "C–C 2.26 Å", "log10_prefactor": 13.4}, {"step": "H2(g) → H2*", "times": "12", "rev-vdW-DF2": [-0.39, 0.0, 5.8, 5.7, 5.7], "r²SCAN+rVV10": [-0.52, 0.0, 5.8, 5.7, 5.7], "optB88-vdW": [-0.36, 0.0, 5.8, 5.7, 5.7], "RPBE": [-0.22, 0.0, 5.7, 5.5, 5.3]}, {"step": "H2* → 2 H*", "times": "12", "rev-vdW-DF2": [-0.13, 0.21, 12.0, 12.3, 12.5], "r²SCAN+rVV10": [-0.29, 0.2, 12.2, 12.5, 12.7], "optB88-vdW": [-0.09, 0.25, 11.7, 12.0, 12.3], "RPBE": [-0.07, 0.24, 11.8, 12.1, 12.3], "bonds_at_the_saddle": "H–H 1.38 Å", "log10_prefactor": 14.2}, {"step": "C2* + H* → CHC*", "times": "6", "rev-vdW-DF2": [-0.43, 0.86, 4.5, 6.0, 7.1], "r²SCAN+rVV10": [-0.31, 1.09, 2.0, 4.0, 5.4], "optB88-vdW": [-0.41, 0.9, 4.0, 5.7, 6.8], "RPBE": [-0.49, 0.81, 5.0, 6.4, 7.5], "bonds_at_the_saddle": "C–H 1.61 Å", "log10_prefactor": 13.6}, {"step": "CHC* + H* → C2H2*", "times": "6", "rev-vdW-DF2": [-1.01, 0.82, 4.9, 6.4, 7.4], "r²SCAN+rVV10": [-0.97, 0.94, 3.6, 5.3, 6.4], "optB88-vdW": [-1.03, 0.9, 4.0, 5.6, 6.7], "RPBE": [-1.07, 0.85, 4.6, 6.1, 7.1], "bonds_at_the_saddle": "C–H 1.60 Å", "log10_prefactor": 13.6}, {"step": "C2H2* + H* → CH2CH*", "times": "6", "rev-vdW-DF2": [-0.11, 0.61, 6.6, 7.7, 8.5], "r²SCAN+rVV10": [0.11, 0.74, 5.2, 6.6, 7.6], "optB88-vdW": [-0.18, 0.63, 6.4, 7.6, 8.4], "RPBE": [-0.22, 0.58, 6.9, 8.0, 8.8], "bonds_at_the_saddle": "C–H 1.45 Å", "log10_prefactor": 13.1}, {"step": "CH2CH* + H* → C2H4*", "times": "6", "rev-vdW-DF2": [-0.28, 0.79, 4.6, 6.1, 7.1], "r²SCAN+rVV10": [-0.17, 0.72, 5.4, 6.7, 7.6], "optB88-vdW": [-0.41, 0.9, 3.5, 5.1, 6.3], "RPBE": [-0.44, 0.85, 4.0, 5.5, 6.6], "bonds_at_the_saddle": "C–H 1.46 Å", "log10_prefactor": 13.0}, {"step": "C2H4* → C2H4(g)", "times": "6", "rev-vdW-DF2": [1.42, 1.42, 2.6, 5.1, 6.8], "r²SCAN+rVV10": [1.61, 1.61, 0.6, 3.5, 5.4], "optB88-vdW": [1.48, 1.48, 1.9, 4.5, 6.3], "RPBE": [0.85, 0.85, 8.7, 10.1, 11.1], "log10_prefactor": 17.6}, {"step": "CH* + N* → HCN*", "times": "4", "rev-vdW-DF2": [0.21, 1.21, 0.3, 2.5, 4.1], "r²SCAN+rVV10": [0.38, 1.49, -2.7, 0.0, 1.9], "optB88-vdW": [0.28, 1.2, 0.4, 2.6, 4.1], "RPBE": [0.14, 1.25, -0.2, 2.1, 3.7], "bonds_at_the_saddle": "C–N 2.18 Å", "log10_prefactor": 13.1}, {"step": "HCN* → HCN(g)", "times": "4", "rev-vdW-DF2": [1.46, 1.46, 2.2, 4.8, 6.6], "r²SCAN+rVV10": [1.75, 1.75, -0.9, 2.2, 4.4], "optB88-vdW": [1.39, 1.39, 3.0, 5.4, 7.1], "RPBE": [0.78, 0.78, 9.4, 10.7, 11.7], "log10_prefactor": 17.6}]}]}, "competing_reactions": {"fastest_steps_of_each_reactant_and_ligand": {"Co(iPr-dad)2*": [{"step": "Co(iPr-dad)2* → Co(CH3CH(CH3)NCHCNCH(CH3)CH3)(iPr-dad)* + H*", "values": "as above"}, {"step": "Co(iPr-dad)2* → Co(iPr-dad)2(g)", "rev-vdW-DF2": [1.9, 1.9, 4.3, 7.7, 10.0], "r²SCAN+rVV10": [2.29, 2.29, 0.1, 4.2, 7.1], "optB88-vdW": [2.06, 2.06, 2.6, 6.3, 8.8], "RPBE": [-1.47, 0.0, 13.0, 13.1, 13.1], "log10_prefactor": 24.4}, {"step": "Co(iPr-dad)2* → Co(iPr-dad)* + iPr-dad*", "rev-vdW-DF2": [-3.81, 0.89, 5.5, 7.0, 8.2], "r²SCAN+rVV10": [-3.72, 0.59, 8.6, 9.6, 10.4], "optB88-vdW": [-3.46, 0.92, 5.1, 6.8, 7.9], "RPBE": [-3.68, 0.52, 9.4, 10.3, 10.9], "bonds_at_the_saddle": "Co–N 2.42 Å", "log10_prefactor": 14.8}], "H2*": [{"step": "H2* → 2 H*", "values": "as above"}, {"step": "H2* → H2(g)", "values": "as above"}], "iPr-dad*": [{"step": "iPr-dad* → CH3CH(CH3)NCHCNCH(CH3)CH3* + H*", "values": "as above"}, {"step": "iPr-dad* → iPr-dad(g)", "rev-vdW-DF2": [2.69, 2.69, -7.6, -2.7, 0.6], "r²SCAN+rVV10": [3.12, 3.12, -12.1, -6.5, -2.6], "optB88-vdW": [2.74, 2.74, -8.0, -3.1, 0.3], "RPBE": [0.35, 0.35, 13.0, 13.1, 13.1], "log10_prefactor": 21.0}]}, "the_precursor_alone": {"about": "One dose and purge of the precursor on the clean face at 400 °C, in rev-vdW-DF2's simulation.", "gases_given_off_less_taken_up_per_nm2": {"H2(g)": 9.2, "Co(iPr-dad)2(g)": -0.72, "HCN(g)": 0.61, "CH3CCH(g)": 0.029}, "left_on_each_nm2": {"Si*": 7.4, "Co*": 3.8, "CHC(C)N*": 2.2, "C2*": 1.1, "CHCHCH*": 0.55, "CHCC*": 0.09}, "one_of_its_routes": "Co(iPr-dad)2(g) → Co* + 4 CHC(C)N* + 14 H2(g) + 2 C2*", "steps": [{"step": "Co(iPr-dad)2(g) → Co(iPr-dad)2*", "values": "as above"}, {"step": "Co(iPr-dad)2* → Co(CH3CH(CH3)NCHCNCH(CH3)CH3)(iPr-dad)* + H*", "values": "as above"}, {"step": "Co(CH3CH(CH3)NCHCNCH(CH3)CH3)(iPr-dad)* → Co(iPr-dad)* + CH3CH(CH3)NCHCNCH(CH3)CH3*", "values": "as above"}, {"step": "Co(iPr-dad)* → Co* + iPr-dad*", "values": "as above"}, {"step": "iPr-dad* → CH3CH(CH3)NCHCNCH(CH3)CH3* + H*", "values": "as above"}, {"step": "CH3CH(CH3)NCHCNCH(CH3)CH3* → CH3CH(CH3)NCHCNC(CH3)CH3* + H*", "times": "2", "values": "as above"}, {"step": "CH3CH(CH3)NCHCNC(CH3)CH3* → CH3CH(CH2)NCHCNC(CH3)CH3* + H*", "times": "2", "values": "as above"}, {"step": "CH3CH(CH2)NCHCNC(CH3)CH3* → CH3CH(CH)NCHCNC(CH3)CH3* + H*", "times": "2", "values": "as above"}, {"step": "CH3CH(CH)NCHCNC(CH3)CH3* → CH3C(CH3)NCCHN* + CH3CHCH*", "times": "2", "values": "as above"}, {"step": "CH3C(CH3)NCCHN* → CH3C(CH2)NCCHN* + H*", "times": "2", "values": "as above"}, {"step": "CH3C(CH2)NCCHN* → CH3C(CH)NCCHN* + H*", "times": "2", "values": "as above"}, {"step": "CH3C(CH)NCCHN* → CH2C(CH)NCCHN* + H*", "times": "2", "values": "as above"}, {"step": "CH2C(CH)NCCHN* → CH2C(C)NCCHN* + H*", "times": "2", "values": "as above"}, {"step": "CH2C(C)NCCHN* → CHC(C)NCCHN* + H*", "times": "2", "values": "as above"}, {"step": "CHC(C)NCCHN* → CHC(C)N* + CCHN*", "times": "2", "values": "as above"}, {"step": "CH3CHCH* → CH3CCH* + H*", "times": "2", "values": "as above"}, {"step": "CH3CCH* → CH3CC* + H*", "times": "2", "values": "as above"}, {"step": "CH3CC* → CH2CC* + H*", "times": "2", "values": "as above"}, {"step": "CH2CC* → CHCC* + H*", "times": "2", "values": "as above"}, {"step": "CCHN* → CHC* + N*", "times": "2", "values": "as above"}, {"step": "CHCC* + N* → CHC(C)N*", "times": "2", "values": "as above"}, {"step": "CHC* → C2* + H*", "times": "2", "values": "as above"}, {"step": "2 H* → H2*", "times": "14", "values": "as above"}, {"step": "H2* → H2(g)", "times": "14", "values": "as above"}]}, "by_thermodynamics": {"about": "Each reactant's most favourable overall reaction by itself or with the film, whatever its rate, among the calculated solids and this network's gases, by rev-vdW-DF2's free energy at 300 °C.", "Co(iPr-dad)2": {"reaction": "20 CoSi2(s) + Co(iPr-dad)2(g) → Si3N4(s) + 21 CoSi(s) + 16 SiC(s) + 16 H2(g)", "electronic energy, and free energy at 200, 300 and 400 °C with each gas at 1 bar, in eV": {"rev-vdW-DF2": [-11.23, -21.73, -23.21, -24.68], "r²SCAN+rVV10": [-10.96, -21.47, -22.94, -24.41], "optB88-vdW": [-12.04, -22.54, -24.02, -25.49], "RPBE": [-5.83, -16.33, -17.81, -19.28]}, "agreement": "The functionals agree on the sign at 300 °C, where they differ by up to 6.21 eV, or 28% of its mean size."}, "SiH4": {"reaction": "SiH4(g) → Si(s) + 2 H2(g)", "electronic energy, and free energy at 200, 300 and 400 °C with each gas at 1 bar, in eV": {"rev-vdW-DF2": [-0.24, -0.74, -0.84, -0.94], "r²SCAN+rVV10": [-0.18, -0.69, -0.78, -0.88], "optB88-vdW": [-0.2, -0.7, -0.8, -0.9], "RPBE": [0.0, -0.51, -0.6, -0.7]}, "agreement": "The functionals agree on the sign at 300 °C, where they differ by up to 0.24 eV, or 32% of its mean size."}, "H2": "none"}, "decomposition_in_the_gas": {"method": "Single points in Gaussian bases in our DFT code, on PBE0-D3(BJ) structures, for the single steps that a search with the learned potential OrbMol-v2 found likeliest. Saddles have transition-state theory's rates, and bonds that break without one a ceiling, from rejoining at every collision. The rates are for 10 Pa of the vapour in 100 Pa of N2, and are forward ones alone, so less is lost where the products rejoin. Surfaces, chains and routes of several steps aren't counted, and can be far faster. Against 5 measured rates of silanes' and aluminium alkyls' eliminations at high pressure, the rates were off by a mean factor of 18.1 in ωB97M-V, 19.8 in PBE0-D3(BJ) and 86.0 in r²SCAN-D4. As free-energy barriers, in ωB97M-V, 8 differences between them of over 0.2 eV (0.68 on average) were 29% off, and 100% had the right sign. So ωB97M-V missed our pass mark (tenfold, with differences under 50% off and 85% right in sign). No transition metal's rate was checked, nor the slowing at low pressure. These rates aren't in the simulation.", "Co(iPr-dad)2": {"fastest_at_400_°C": "Co(iPr-dad)2 → Co(CH3CH(CH3)NCHCHNCHCH3)(iPr-dad) + CH3", "doubts": ["The total lacks Co(iPr-dad)2 → Co(CH3CH(CH3)NCHCHNH)(iPr-dad) + CH3CHCH2, which has no rate but may be faster."], "log10 of a ceiling on the calculated channels' forward rate per second at 200, 300 and 400 °C": {"ωB97M-V": [-4.6, -0.4, 2.6], "PBE0-D3(BJ)": [-3.8, 0.3, 3.2], "r²SCAN-D4": [-2.3, 1.6, 4.3], "ωB97M(2)": [-4.8, -0.5, 2.5]}}, "SiH4": {"fastest_at_400_°C": "SiH4 → SiH2 + H2", "doubts": ["This molecule is one of the check's. At 837 °C and high pressure, ωB97M-V's rate for single molecules is 7.4 times too slow."], "log10 of the calculated channels' forward rate per second at 200, 300 and 400 °C": {"ωB97M-V": [-13.9, -9.4, -6.3], "PBE0-D3(BJ)": [-14.8, -10.2, -6.9], "r²SCAN-D4": [-15.2, -10.5, -7.2], "ωB97M(2)": [-14.9, -10.2, -7.0], "CCSD(T)": [-14.4, -9.8, -6.7]}}, "H2": {"fastest_at_400_°C": "H2 → 2 H", "log10 of a ceiling on the calculated channels' forward rate per second at 200, 300 and 400 °C": {"ωB97M-V": [-39.8, -31.6, -25.8], "PBE0-D3(BJ)": [-38.0, -30.1, -24.5], "r²SCAN-D4": [-39.4, -31.3, -25.6], "ωB97M(2)": [-39.8, -31.6, -25.8], "CCSD(T)": [-40.2, -31.9, -26.1]}}}}, "simulated_growth": {"about": "Simulated every 25 °C. Growth is the metal's atoms a nm² in the last cycle, and counts from 0.15. It's unlimited, as in chemical vapour deposition, if it's over 30 or if a dose of the precursor by itself still deposits over a quarter as much after 200 to 1,900 s of it, on the shared steps, which lack any traps or routes that this cycle's add. That deposit may then still be changing, by tenfold or more. What one reactant deposits otherwise is named at about that share, and etching is a net loss of the metal. Such rates assume an endless supply of gas. Self-limited growth needn't be saturated, since the cycle may clear the residues that stop a reactant by itself. A window is where growth is self-limited, the metal's share of the deposit is within 9 at.% of the film's, the precursor doesn't go on depositing with its residues, and no foreign solid is named. One is named only if it's favoured at the end of every dose (in unlimited growth, of the precursor's), among the elements and the incomplete set of compounds, nearly all binary, that were calculated. The face also has to hold over one atom a nm² of each of its foreign elements, even if only in whole ligands, so a solid may be favoured within a window too. Of several, the one that gains most for each of its atoms is named, though another may be more stable. Wherever growth passed those tests as self-limited, up to five cycles were also run with the precursor's dose 100 times as long, and likewise with that of any co-reactant with Al or Zn. The precursor's part of a deposit is its metal, and that co-reactant's is all the rest. Unless that part was then under 4.5 atoms a nm², or under 7.5 times the usual growth, whole runs followed with the dose 10 and 100 times as long, and one that swings gives its mean. A rise from one length to the next is steep if each usual dose's length adds over 0.15 atoms a nm², and over a quarter of the usual growth. Growth doesn't count as self-limited where that part passes 45 atoms a nm² (80 for the precursor on a metal, with a co-reactant of Si or B, or with one of Al or Zn where the precursor alone deposits under 0.15) with or after a steep rise, even if it then levels off. Where the hundredfold dose gave under 45, but over 13.5 and over 22.5 times the usual growth, a dose 1,000 times as long was run too, which counts only if its own rise is steep. All those runs start from the clean face, which a longer dose can poison sooner, so a rise can be missed. The amounts are given up to 400 °C, and not for the further runs. All four functionals put every checked deposition from a halide, a carbonyl or RuO4 too far uphill, by about half of its enthalpy's mean size, so a lack of growth, or etching, may be false even where they agree.", "doubt": "The precursor's carbon has no sink in the model's main runs, so any that stays shuts the face, and limits the growth by assumption. A lack of deposition by the precursor alone, or a window's upper end, is therefore no sign that it's stable. In the other limit, if its carbon can also become graphite with no barrier, which may be too easy, the precursor alone first goes on depositing at 500 °C in rev-vdW-DF2. Only bare C atoms and chains become graphite, so any other fragments can jam the face, and delay that by over 100 K.", "rev-vdW-DF2": {"outcomes": {"50 to 375 °C": "no growth of CoSi2, with solid Si3N4 favoured", "400 °C": "no growth of CoSi2, with solid SiC favoured", "425 to 475 °C": "self-limited growth, with solid SiC favoured", "500 to 650 °C": "self-limited growth"}, "°C": [100, 150, 200, 250, 300, 350, 400], "Co in a cycle": [0, 0, 0, 0, 0, 0, 0.07], "Si in a cycle": [0, 0, 0, 0, 0, 0.0086, 0.14], "Co from the precursor alone, with no sink for its carbon": [0, 0, 0, 0, 0, 0, 0], "Co from the precursor alone, if its residues can form solids, and its carbon graphite, with no barrier": [0, 0, 0, 0, 0, 0, 0], "still_changing_in_the_last_cycle": "100 °C", "C left in broken ligands by its first dose": [16, 15, 14, 12, 12, 10, 11], "at_400_°C_where_the_cycles_give_no_growth": {"left_on_each_nm2": {"Si*": 15, "CHCHCH*": 4.3, "N*": 0.33, "CHC(C)N*": 0.079}, "most_limiting_step": "CH2CHCH* → C2H2* + CH2*, in the dose and purge of H2. Its barrier on the bare face is 1.23 eV. Made ten times faster both ways, it raises the growth a few cycles later from 0.07 to 0.13, the most of 52 tried that pile up no residue. Over the last 20 of 200 more cycles the mean growth is 0.13 with that haste, and 0.07 without."}}, "r²SCAN+rVV10": {"outcomes": {"50 to 375 °C": "no growth of CoSi2, with solid Si3N4 favoured", "400 °C": "no growth of CoSi2, with solid SiC favoured", "425 to 450 °C": "self-limited growth, with solid SiC favoured", "475 to 650 °C": "self-limited growth"}, "°C": [100, 150, 200, 250, 300, 350, 400], "Co in a cycle": [0, 0, 0, 0, 0, 0.0081, 0.1], "Si in a cycle": [0, 0, 0, 0, 0, 0.016, 0.21], "Co from the precursor alone, with no sink for its carbon": [0, 0, 0, 0, 0, 0, 0], "Co from the precursor alone, if its residues can form solids, and its carbon graphite, with no barrier": [0, 0, 0, 0, 0, 0, 0], "C left in broken ligands by its first dose": [15, 15, 15, 13, 12, 12, 11], "at_400_°C_where_the_cycles_give_no_growth": {"left_on_each_nm2": {"Si*": 15, "CHCHCH*": 4.2, "N*": 0.33}, "most_limiting_step": "CH2CHCH* → C2H2* + CH2*, in the dose and purge of H2. Its barrier on the bare face is 1.18 eV. Made ten times faster both ways, it raises the growth a few cycles later from 0.1 to 0.39, the most of 38 tried that pile up no residue. Over the last 20 of 200 more cycles the mean growth is 0.39 with that haste, and 0.1 without."}}, "optB88-vdW": {"outcomes": {"50 to 375 °C": "no growth of CoSi2, with solid Si3N4 favoured", "400 to 425 °C": "no growth of CoSi2, with solid SiC favoured", "450 to 500 °C": "self-limited growth, with solid SiC favoured", "525 to 650 °C": "self-limited growth"}, "°C": [100, 150, 200, 250, 300, 350, 400], "Co in a cycle": [0, 0, 0, 0, 0, 0, 0.037], "Si in a cycle": [0, 0, 0, 0, 0, 0.0069, 0.074], "Co from the precursor alone, with no sink for its carbon": [0, 0, 0, 0, 0, 0, 0], "Co from the precursor alone, if its residues can form solids, and its carbon graphite, with no barrier": [0, 0, 0, 0, 0, 0, 0.007], "C left in broken ligands by its first dose": [15, 15, 15, 12, 11, 9.9, 11], "at_400_°C_where_the_cycles_give_no_growth": {"left_on_each_nm2": {"Si*": 15, "CHCHCH*": 4.5, "N*": 0.22, "CHC(C)N*": 0.12}, "most_limiting_step": "CHCHCH* → C2H2* + CH*, in the dose and purge of SiH4. Its barrier on the bare face is 2.20 eV. Made ten times faster both ways, it raises the growth a few cycles later from 0.037 to 0.069, the most of 49 tried that pile up no residue. Over the last 20 of 200 more cycles the mean growth is 0.073 with that haste, and 0.037 without."}}, "RPBE": {"outcomes": {"50 to 650 °C": "no growth of CoSi2"}, "°C": [100, 150, 200, 250, 300, 350, 400], "Co in a cycle": [0, 0, 0, 0, 0, 0, 0], "Si in a cycle": [0.006, 0, 0, 0, 0, 0, 0], "Co from the precursor alone, with no sink for its carbon": [0, 0, 0, 0, 0, 0, "etches all within reach"], "Co from the precursor alone, if its residues can form solids, and its carbon graphite, with no barrier": [0, 0, 0, 0, 0, 0, 0], "still_changing_in_the_last_cycle": "100 to 125 °C", "C left in broken ligands by its first dose": [0, 0, 0, 0, 0, 0, 0], "at_400_°C_where_the_cycles_give_no_growth": {"left_on_each_nm2": {"Si*": 15}}}, "rev-vdW-DF2, if every adsorbate crowds every other": {"50 to 75 °C": "no growth of CoSi2", "100 to 200 °C": "no growth of CoSi2, with solid Si3N4 favoured", "225 °C": "no growth of CoSi2, with solid SiC favoured", "250 to 650 °C": "no growth of CoSi2"}}, "one_simulated_cycle": {"about": "Cycle 31 of rev-vdW-DF2's simulation at 425 °C, on each nm². Only the largest amounts are given.", "doses": [{"dose": "Co(iPr-dad)2", "gases_given_off_less_taken_up": {"H2(g)": 2.4, "HCN(g)": 0.41, "Co(iPr-dad)2(g)": -0.19, "CH3CCH(g)": 0.023}, "left_after_its_purge": {"Si*": 15, "CHCHCH*": 3.4, "CHC(C)N*": 0.7, "C2*": 0.17, "Co*": 0.16, "CHCC*": 0.074}, "change_in_solids": {"CoSi2(s)": 0.028}}, {"dose": "SiH4", "gases_given_off_less_taken_up": {"H2(g)": 0.79, "SiH4(g)": -0.38, "HCN(g)": 0.068}, "left_after_its_purge": {"Si*": 15, "CHCHCH*": 3.4, "CHC(C)N*": 0.65, "CHCC*": 0.19, "C2*": 0.14}, "change_in_solids": {"CoSi2(s)": 0.16}}, {"dose": "H2", "gases_given_off_less_taken_up": {"H2(g)": -2.4, "C2H4(g)": 0.91, "CH4(g)": 0.35, "HCN(g)": 0.25, "NH3(g)": 0.023, "C2H2(g)": 0.017}, "left_after_its_purge": {"Si*": 15, "CHCHCH*": 3.4, "N*": 0.34}, "change_in_solids": {}}]}, "simulated_window_up_to_400_°C": {"rev-vdW-DF2": "none", "r²SCAN+rVV10": "none", "optB88-vdW": "none", "RPBE": "none", "agreement": "No functional has one.", "rev-vdW-DF2, if every adsorbate crowds every other": "none"}}